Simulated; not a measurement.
{"formula": "DyAl3(BO3)4", "space_group": "R32", "property": "Seebeck coefficient against doping and temperature", "of": {"carriers": "electrons"}, "method": {"name": "Boltzmann equation at a constant relaxation time, on HSE06's bands without spin–orbit coupling, as our own script fitted them to its levels and r²SCAN's", "program": "Our DFT code and BoltzTraP2 26.3.1", "known_error": "In our only tests with gaps over 1 eV in r²SCAN, on three oxides and TiCoSb, whose gaps reach 2.2 eV, it fell short of all 14 measured coefficients, typically by a third. Those tests were with spin–orbit coupling."}, "notes": ["BoltzTraP2 interpolated the bands from 85 k-points that symmetry leaves distinct, and misses further points near the edges by about 1 meV.", "Each mass is that of one parabolic band with as many electrons and the same conductivity or Seebeck coefficient.", "The values without an axis are for grains of all orientations side by side.", "While one sign of carrier conducts, the coefficient depends on how the relaxation time changes with energy, and not on its length. The second set of values has scattering in proportion to the density of states, which in doped crystals missed measurements by more, nearly always falling short, and sometimes had the wrong sign.", "The highest power factor is sought among the dopings of 10¹⁷ to 10²¹ per cm³ that give the coefficient the carriers' own sign, and leave the Fermi level within 0.5 eV of the gap.", "Doping only moves the Fermi level in the static crystal's bands, which is crude at 10²¹ per cm³. Phonon drag and polarons are left out, and whether the crystal can be so doped or so heated isn't calculated.", "The remaining notes are on the crystal's structure and ground state.", "Dy is calculated as trivalent, with its 4f electrons held in the core, so their moment and levels are left out. Its PAW file is pslibrary's, regenerated with an added f projector that was set by agreement with VASP.", "The gap in r²SCAN is usually too narrow, but the 4f levels that are left out, above all Pr's and Tb's, can really lie inside a wide gap, and make the real one narrower still."], "caution": "Some of these results are doubtful; see the notes after them.", "values": {"net_doping_per_cm3": [1e+18, 1e+19, 1e+20, 1e+21], "seebeck_coefficient_microvolt_per_K": {"300 K": [-679, -481, -286, -109], "600 K": [-748, -549, -351, -155], "900 K": [-773, -574, -376, -175]}, "seebeck_coefficient_with_scattering_by_density_of_states_microvolt_per_K": {"300 K": [-616, -419, -228, -81], "600 K": [-710, -512, -315, -130], "900 K": [-749, -550, -352, -157]}, "seebeck_coefficient_by_axis_microvolt_per_K": {"a": {"300 K": [-670, -472, -277, -102], "600 K": [-743, -544, -347, -153], "900 K": [-774, -575, -377, -178]}, "c": {"300 K": [-683, -485, -290, -113], "600 K": [-750, -551, -353, -156], "900 K": [-772, -574, -375, -174]}}, "conductivity_over_relaxation_time_1e18_per_ohm_m_s": {"300 K": [0.011, 0.11, 1.1, 9.6], "600 K": [0.0088, 0.088, 0.87, 7.8], "900 K": [0.007, 0.07, 0.69, 6.2]}, "conductivity_over_relaxation_time_by_axis_1e18_per_ohm_m_s": {"a": {"300 K": [0.0055, 0.055, 0.53, 4.3], "600 K": [0.004, 0.04, 0.39, 3.4], "900 K": [0.0031, 0.031, 0.31, 2.8]}, "c": {"300 K": [0.023, 0.23, 2.3, 20], "600 K": [0.019, 0.19, 1.8, 17], "900 K": [0.015, 0.15, 1.5, 13]}}, "fermi_level_above_the_conduction_band_bottom_eV": {"300 K": [-0.14, -0.08, -0.02, 0.07], "600 K": [-0.34, -0.22, -0.1, 0.04], "900 K": [-0.56, -0.38, -0.2, 0.0]}, "conductivity_mass_in_electron_masses": {"300 K": [2.5, 2.5, 2.5, 2.9], "600 K": [3.2, 3.2, 3.2, 3.6], "900 K": [4.0, 4.0, 4.1, 4.5]}, "seebeck_mass_in_electron_masses": {"300 K": [4.2, 4.2, 4.2, 4.0], "600 K": [3.6, 3.6, 3.6, 3.2], "900 K": [2.9, 2.9, 2.9, 2.6]}, "highest_power_factor_over_relaxation_time_1e10_W_per_m_K2_s": {"300 K": 13, "600 K": 20, "900 K": 19}, "doping_at_that_power_factor_per_cm3": {"300 K": 5e+20, "600 K": 7e+20, "900 K": 8e+20}, "seebeck_coefficient_at_that_power_factor_microvolt_per_K": {"300 K": -162, "600 K": -185, "900 K": -195}, "gap_of_these_bands_eV": 7.48}, "structure": {"cell": {"a": 9.283, "c": 7.219}, "sites": [["Dy", "3a", 0, 0, 0], ["Al", "9d", 0.5557, 0, 0], ["B", "3b", 0, 0, 0.5], ["B", "9e", 0.4431, 0, 0.5], ["O", "9e", 0.5914, 0, 0.5], ["O", "9e", 0.8512, 0, 0.5], ["O", "18f", 0.0331, 0.2169, 0.1879]], "relaxed_in": "r²SCAN", "starting_structure": "a measured one from the Crystallography Open Database"}, "ground_state": {"method": "r²SCAN", "program": "our DFT code", "energy_above_hull_meV_per_atom": 0, "magnetic_order_without_4f_moments": "none"}, "notes_on_the_results": {"notes": ["The bands are r²SCAN's, corrected by a fit to HSE06's own levels at 56 k-points. Near the edges the fit misses a point that is left out of it by about 2 meV, on average.", "The bands have a gap of 7.48 eV, against a gap of 6.25 eV in r²SCAN. The 4f electrons of Dy are held in the core. That leaves out their moments, which would scatter the carriers, and their levels, which may lie in the gap and trap them.", "Within 0.3 eV of their bottom, the conduction bands have minima at a point near k = (0, 0, 0.58) (2 valleys). Here k is in the reciprocal axes of the conventional cell. Valleys with a barrier of under 15 meV between them count as one.", "These bands leave out spin–orbit coupling, which our DFT code can't give with the PAW files that we made to hold 4f in the core. It would change the coefficient wherever it splits or moves a band's edge. In VASP's r²SCAN, the bands have a gap of 6.26 eV with it, and a gap of 6.28 eV without."]}, "run_times": {"this_property": ["Our DFT code, r²SCAN single point with band energies, 2 runs (20 atoms, 4×4×4 k-mesh): 15 s (bands at 8 k-points) and 25 s (bands at 34 k-points) on 4 vCPUs (Intel Xeon).", "Our DFT code, r²SCAN single point with band energies (20 atoms, 4×4×4 k-mesh, bands at 91 k-points): 8 s on 16 vCPUs (AMD EPYC).", "Gaussian-process model of a hybrid's correction to the bands, 3 runs: 2 s each on 4 vCPUs (AMD EPYC), summing to 6 s.", "Our DFT code, HSE06 single point with band energies, 2 runs (20 atoms, 28 k-points, light settings): 1.7 min (bands at 20 k-points) and 2.6 min (bands at 28 k-points) on 16 vCPUs.", "BoltzTraP2, band interpolation and Boltzmann transport (20 atoms, 13 bands, 85 irreducible k-points): 6 s on 4 vCPUs (AMD EPYC).", "BoltzTraP2, band interpolation and search for valleys (20 atoms, 13 bands, 85 irreducible k-points): 2 s on 4 vCPUs (AMD EPYC).", "Together these used 75 vCPU-minutes."]}}